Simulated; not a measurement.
{"material": "YAs on CdTe(001)", "family": "semiconductors under one contact", "design": {"semiconductor": "CdTe", "face": "(001)", "contact": "YAs"}, "name": "YAs on CdTe(001)", "semiconductor": "CdTe", "semiconductor_face": "(001)", "contact": "YAs", "contact_structure": "rock salt", "contact_space_group": "Fm-3m", "spin": "none, so any magnetic order is left out", "terminating_element": null, "segregated_element": null, "method": "Periodic cells of alternating semiconductor and contact, each with two interfaces and its own orientation of the contact, which takes the strain. The learned potential PET-MAD chose each cell's endings and arrangement. Our DFT code then relaxed all but the semiconductor's middle in r²SCAN (PAW, 480 eV). A barrier joins r²SCAN's Fermi level to the bulk's HSE06 band edges through the electrostatic potential in that middle, with spin–orbit coupling in the valence edge. It and the interface energy are means of the cell's two interfaces. The interface energy is against the bulk semiconductor and the strained contact, whose strain energy is the learned potential's, at the chemical potentials given, which are in the middle of any range that is left free, and against the pure element for any added atoms. That with no reservoir has each cell at the potentials that favour it least, of those that the two crystals allow. A relaxation has settled once its forces are under 0.12 eV/Å and the next step promises under 0.03 eV, or once they are under 0.35 eV/Å and two steps have gained under 0.03 eV.", "check_against_measurements": {"summary": "The calculated electron barriers were compared with 84 published values, for cleanly laid metals and a few silicides on 16 semiconductors, and their difference between two semiconductors under one contact was 0.42 eV off (root mean square), or 0.38 eV without two partly finished cases. Diamond, SiC, GaN and ZnO were then set aside, as their barriers had been 0.6 to 1.2 eV off in separate checks of changing the contact, and on the other eleven it was 0.30 eV off, against 0.58 eV for predicting none, with barriers that were 0.16 eV too low on average, and nearly 0.4 eV on ZnS, ZnTe and CdTe. The difference between two contacts on one III–V crystal was worse than predicting none, and so was that between two nitrides or other such compounds on Si or Ge. On Ge, counting a later comparison, six of the seven contacts that were calculated under 0.35 eV measure 0.49 to 0.60. The ordered alloys, InAs, GaSb, AlSb, AlP, BP, BAs, BeTe, CdSe, the polar faces of CdS, compound contacts on any of these but Si and Ge, hole barriers, interface energies and the effect of changing the face are unchecked.", "properties": {"electron barrier": {"bar": "missed, with an error in a change of 0.42 eV, against a bar of 0.40 and 1.50 for predicting no change, once two partly finished cases are counted", "least_change_taken_as_resolved": "0.45 eV"}}, "failed": {"a barrier's change between two contacts on one III–V crystal": "an error in a change of 0.22 eV, against a bar of 0.40 and 0.17 for predicting no change", "a barrier's change between two nitrides or other such compounds on Si or Ge": "an error in a change of 0.36 eV, against a bar of 0.40 and 0.26 for predicting no change"}}, "notes": ["arsenic's chemical potential is against its layers as r²SCAN relaxed them, which lie much further apart than in grey arsenic", "every interface is clean and at 0 K; the search lets the outer 3 to 4 Å of each crystal mix, which for a reactive metal can take up most or all of the contact, as that may be only 11 Å thick", "the search is short and can miss the lowest arrangement, and the barriers have no image lowering or band bending", "the k-mesh is shifted to leave out the zone's centre, so states at a band's very edge aren't sampled; a negative barrier means that the Fermi level lies in the band, and its size is rough", "VASP supplied the band edges' small steps from the k-mesh to the true extrema, and the spin–orbit shift"], "caution": "Some of these results are doubtful; see the notes after them.", "electron_barrier_eV": 0.63, "hole_barrier_eV": 0.61, "hse06_band_gap_eV": 1.24, "interface_energy_J_per_m2": -0.02, "interface_energy_with_no_reservoir_J_per_m2": 1.27, "values_are": "means over the cells", "cells_without_a_result": 0, "barrier_standard_error_eV": 0.14, "barrier_standard_error_is": "from the 0.14 eV by which such a contact's cells usually scatter", "chemical_potentials_against_the_elements_eV": {"Cd": -0.57, "Te": -0.57, "Y": -1.83, "As": -1.83}, "cells": [{"contact_face": "(100)", "contact_strains_percent": [0.7, 0.7], "area_angstrom2": 86.1, "formula": "As19Cd28Te33Y25", "electron_barrier_eV": 0.63, "hole_barrier_eV": 0.61, "interface_energy_J_per_m2": -0.02, "rough_electron_barriers_at_the_semiconductors_upper_and_lower_faces_from_the_field_in_its_middle_eV": [0.7, 0.57], "k_mesh": [4, 4, 1], "largest_force_eV_per_angstrom": 0.055, "relaxation_settled": true, "thickest_mixed_layer_angstrom": 3.0, "contact_atoms": 44, "contact_atoms_over_3.6_angstrom_from_the_semiconductors": 27, "structure_from_the_learned_potential": {"lattice_angstrom": [[9.278, 0.0, 0.0], [0.0, 9.278, 0.0], [3.069, 0.751, 38.572]], "species": ["As", "Y", "Y", "As", "Y", "As", "As", "Y", "Y", "As", "Y", "Y", "Y", "Y", "As", "Te", "Te", "Te", "Te", "Cd", "Cd", "Cd", "Cd", "Te", "Te", "Te", "Te", "Cd", "Cd", "Cd", "Cd", "Te", "Te", "Te", "Te", "Cd", "Cd", "Cd", "Cd", "Te", "Te", "Te", "Te", "Cd", "Cd", "Cd", "Cd", "Te", "Te", "Te", "Te", "Cd", "Cd", "Cd", "Cd", "Te", "Te", "Te", "Te", "Cd", "Cd", "Cd", "Cd", "Te", "Te", "Te", "Te", "Cd", "Cd", "Cd", "Cd", "Y", "Te", "Te", "Te", "Te", "Te", "As", "Y", "Y", "Y", "As", "As", "Y", "Y", "Y", "As", "As", "As", "As", "Y", "Y", "Y", "As", "Y", "Y", "Y", "Y", "Y", "Y", "As", "As", "As", "As", "As"], "cartesian_positions_angstrom": [[4.12, 3.472, -15.359], [6.865, 2.563, -15.363], [5.036, 6.196, -15.375], [5.974, 9.028, -15.346], [8.76, 8.121, -15.359], [7.844, 5.325, -15.315], [2.274, 7.191, -15.315], [1.394, 4.38, -15.31], [3.236, 0.747, -15.312], [0.428, 1.632, -15.28], [2.171, 7.234, -12.518], [6.083, 8.986, -12.518], [0.382, 1.557, -12.457], [7.823, 5.394, -12.477], [8.783, 8.121, -12.386], [6.824, 2.562, -12.294], [4.953, 6.164, -12.243], [3.256, 0.724, -12.02], [1.373, 4.387, -11.989], [7.982, 8.902, -9.753], [5.886, 4.867, -9.625], [8.62, 4.526, -9.416], [5.305, 0.188, -9.388], [0.014, 2.005, -8.396], [4.644, 2.611, -8.201], [0.025, 6.95, -8.148], [4.586, 7.002, -8.159], [7.004, 2.308, -6.595], [6.934, 6.96, -6.533], [2.28, 2.314, -6.606], [2.328, 6.961, -6.495], [6.959, 4.639, -4.92], [6.959, 9.278, -4.92], [2.32, 4.639, -4.92], [2.32, 9.278, -4.92], [0.0, 0.0, -3.28], [0.0, 4.639, -3.28], [4.639, 0.0, -3.28], [4.639, 4.639, -3.28], [0.0, 2.32, -1.64], [0.0, 6.959, -1.64], [4.639, 2.32, -1.64], [4.639, 6.959, -1.64], [2.32, 6.959, 0.0], [2.32, 2.32, 0.0], [6.959, 6.959, 0.0], [6.959, 2.32, 0.0], [2.32, 9.278, 1.64], [2.32, 4.639, 1.64], [6.959, 9.278, 1.64], [6.959, 4.639, 1.64], [4.639, 4.639, 3.28], [4.639, 0.0, 3.28], [9.278, 4.639, 3.28], [9.278, 0.0, 3.28], [4.639, 6.959, 4.92], [4.639, 2.32, 4.92], [9.278, 6.959, 4.92], [9.278, 2.32, 4.92], [6.971, 2.376, 6.554], [6.936, 6.737, 6.542], [2.316, 2.302, 6.577], [2.342, 6.916, 6.556], [6.755, -0.051, 7.97], [2.283, 4.631, 8.226], [2.502, -0.018, 8.217], [7.076, 4.571, 8.369], [9.177, 8.624, 9.221], [0.128, 5.953, 9.662], [4.637, 4.869, 9.725], [6.125, 0.455, 10.683], [2.425, 0.033, 11.289], [4.182, 2.452, 11.409], [4.71, 7.296, 11.412], [8.851, 1.167, 11.485], [8.122, 6.908, 14.177], [0.726, 3.401, 14.313], [2.502, 8.95, 14.348], [5.219, 7.925, 14.452], [8.994, 0.528, 14.48], [3.638, 2.376, 14.515], [6.275, 1.362, 14.599], [4.412, 5.135, 14.602], [1.809, 6.181, 14.649], [7.017, 4.084, 14.662], [2.553, 8.897, 17.398], [5.328, 7.922, 17.399], [9.056, 0.513, 17.395], [3.474, 2.363, 17.434], [1.613, 6.103, 17.437], [6.261, 1.405, 17.467], [8.108, 7.015, 17.449], [4.411, 5.148, 17.477], [7.208, 4.223, 17.444], [0.712, 3.292, 17.476], [1.632, 6.087, 20.342], [7.186, 4.215, 20.34], [3.491, 2.366, 20.344], [9.049, 0.511, 20.316], [5.331, 7.933, 20.323], [6.264, 1.428, 20.371], [2.555, 8.868, 20.322], [8.119, 7.012, 20.318], [4.399, 5.154, 20.376], [0.708, 3.297, 20.333]]}, "structure_relaxed_in_r2scan": {"lattice_angstrom": [[9.278, 0.0, 0.0], [0.0, 9.278, 0.0], [3.068, 0.745, 38.588]], "species": ["As", "Y", "Y", "As", "Y", "As", "As", "Y", "Y", "As", "Y", "Y", "Y", "Y", "As", "Te", "Te", "Te", "Te", "Cd", "Cd", "Cd", "Cd", "Te", "Te", "Te", "Te", "Cd", "Cd", "Cd", "Cd", "Te", "Te", "Te", "Te", "Cd", "Cd", "Cd", "Cd", "Te", "Te", "Te", "Te", "Cd", "Cd", "Cd", "Cd", "Te", "Te", "Te", "Te", "Cd", "Cd", "Cd", "Cd", "Te", "Te", "Te", "Te", "Cd", "Cd", "Cd", "Cd", "Te", "Te", "Te", "Te", "Cd", "Cd", "Cd", "Cd", "Y", "Te", "Te", "Te", "Te", "Te", "As", "Y", "Y", "Y", "As", "As", "Y", "Y", "Y", "As", "As", "As", "As", "Y", "Y", "Y", "As", "Y", "Y", "Y", "Y", "Y", "Y", "As", "As", "As", "As", "As"], "cartesian_positions_angstrom": [[4.114, 3.472, -15.332], [6.857, 2.563, -15.394], [5.033, 6.2, -15.417], [5.97, 9.023, -15.354], [8.758, 8.118, -15.398], [7.844, 5.327, -15.325], [2.271, 7.192, -15.318], [1.388, 4.384, -15.366], [3.229, 0.745, -15.364], [0.425, 1.63, -15.291], [2.166, 7.229, -12.542], [6.079, 8.99, -12.549], [0.389, 1.559, -12.497], [7.814, 5.395, -12.513], [8.778, 8.121, -12.391], [6.844, 2.553, -12.289], [4.956, 6.175, -12.253], [3.244, 0.707, -12.034], [1.344, 4.393, -11.978], [7.984, 8.906, -9.777], [5.908, 4.859, -9.636], [8.636, 4.546, -9.439], [5.308, 0.157, -9.386], [0.012, 2.019, -8.376], [4.636, 2.604, -8.223], [0.045, 6.972, -8.132], [4.581, 6.975, -8.138], [6.985, 2.31, -6.605], [6.943, 6.96, -6.54], [2.284, 2.316, -6.609], [2.33, 6.96, -6.48], [6.959, 4.639, -4.92], [6.959, 9.278, -4.92], [2.32, 4.639, -4.92], [2.32, 9.278, -4.92], [0.0, 0.0, -3.28], [0.0, 4.639, -3.28], [4.639, 0.0, -3.28], [4.639, 4.639, -3.28], [0.0, 2.32, -1.64], [0.0, 6.959, -1.64], [4.639, 2.32, -1.64], [4.639, 6.959, -1.64], [2.32, 6.959, 0.0], [2.32, 2.32, 0.0], [6.959, 6.959, 0.0], [6.959, 2.32, 0.0], [2.32, 9.278, 1.64], [2.32, 4.639, 1.64], [6.959, 9.278, 1.64], [6.959, 4.639, 1.64], [4.639, 4.639, 3.28], [4.639, 0.0, 3.28], [9.278, 4.639, 3.28], [9.278, 0.0, 3.28], [4.639, 6.959, 4.92], [4.639, 2.32, 4.92], [9.278, 6.959, 4.92], [9.278, 2.32, 4.92], [6.969, 2.377, 6.553], [6.931, 6.74, 6.548], [2.315, 2.298, 6.583], [2.339, 6.92, 6.573], [6.78, -0.053, 7.962], [2.274, 4.627, 8.229], [2.504, -0.016, 8.213], [7.075, 4.572, 8.365], [9.181, 8.623, 9.266], [0.119, 5.939, 9.691], [4.631, 4.877, 9.725], [6.114, 0.443, 10.69], [2.432, 0.013, 11.323], [4.174, 2.442, 11.39], [4.74, 7.286, 11.407], [8.849, 1.181, 11.465], [8.124, 6.914, 14.177], [0.729, 3.393, 14.314], [2.512, 8.935, 14.336], [5.225, 7.92, 14.486], [8.994, 0.525, 14.497], [3.641, 2.373, 14.54], [6.279, 1.367, 14.566], [4.41, 5.129, 14.571], [1.805, 6.171, 14.676], [7.022, 4.092, 14.681], [2.551, 8.896, 17.43], [5.333, 7.92, 17.395], [9.058, 0.504, 17.39], [3.475, 2.358, 17.428], [1.619, 6.098, 17.435], [6.264, 1.399, 17.473], [8.109, 7.009, 17.472], [4.414, 5.148, 17.485], [7.208, 4.216, 17.442], [0.715, 3.287, 17.499], [1.63, 6.08, 20.349], [7.188, 4.209, 20.361], [3.488, 2.36, 20.345], [9.05, 0.505, 20.321], [5.328, 7.93, 20.328], [6.263, 1.422, 20.36], [2.556, 8.861, 20.324], [8.116, 7.004, 20.314], [4.4, 5.147, 20.365], [0.709, 3.292, 20.334]]}}], "notes_on_the_results": {"notes": ["in cell 1 the two interfaces together are rich in the semiconductor's anions, as the search could choose among a face's endings and add atoms; a real contact with fewer to draw on could have another barrier", "in its cell the two crystals have mixed, so the interface isn't abrupt: the barrier there is that of the mixed layer found, and not of the contact's own crystal and face, and the interface energy includes the heat of that reaction, as far as this thin cell and short search let it go", "the search could add or remove atoms at the chemical potentials given, as if from a reservoir, and the interface energy includes what that gained; had the two crystals been their only source, with pure elements left over, the same cells would give 1.27 J/m², or less if those elements reacted in turn", "the calculated gap is 0.2 to 0.4 eV narrower than the measured one"]}, "run_times": ["structure search with the learned potential PET-MAD (105 atoms): 568 s on 16 vCPUs (Intel Xeon).", "r²SCAN relaxation in our DFT code (105 atoms): 193 s on 16 vCPUs (Intel Xeon).", "r²SCAN single point in our DFT code (105 atoms): 1,935 s on 16 vCPUs (AMD EPYC)."]}